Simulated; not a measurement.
{"material": "amorphous Ge₃₄Se₅₁Te₁₅", "nominal_atomic_percent": {"Ge": 34.0, "Se": 51.0, "Te": 15.0}, "how_its_cells_were_made": "A learned potential (a NEP) cooled 6 melts of about 100 atoms (starting temperature 1200 K) at 0.7 K/ps, under 0.3 GPa, and another, PET-MAD, annealed them. VASP, in r²SCAN+rVV10 without spin, then relaxed each glass's atoms and volume at 0 K. The melts were cooled under a load, which was chosen to bring six trial glasses near their measured densities. So fast a quench leaves more disorder than a real glass has, and the composition may really crystallise or unmix.", "cell": "Number 1 of 6. One cell's values scatter about the glass's.", "atoms_in_the_cell": {"Ge": 34, "Se": 51, "Te": 15}, "structure": {"method": "A learned potential's quench, last relaxed in r²SCAN+rVV10 by our DFT code.", "cubic_cell_side_angstrom": 14.489, "positions_angstrom": {"Ge": [[6.79, 9.15, 11.88], [13.82, 4.07, 13.68], [4.74, 10.5, 3.56], [2.75, 10.64, 0.68], [8.71, 11.29, 9.65], [7.04, 11.86, 6.51], [1.19, 6.73, 0.81], [2.71, 13.75, 2.24], [3.13, 6.31, 6.92], [1.77, 2.5, 3.02], [3.63, 12.28, 7.84], [6.64, 1.15, 7.18], [8.98, 8.6, 5.39], [11.03, 4.31, 10.76], [8.4, 2.19, 12.83], [10.62, 3.35, 0.85], [12.19, 1.39, 7.03], [11.64, 6.06, 7.26], [0.45, 4.13, 6.04], [14.15, 8.25, 6.18], [11.04, 9.66, 3.2], [7.79, 12.8, 12.76], [3.99, 7.52, 1.92], [14.25, 13.28, 7.56], [8.66, 5.86, 12.87], [10.54, 11.82, 0.47], [1.69, 12.43, 10.76], [13.35, 12.37, 13.14], [10.44, 13.01, 7.01], [2.34, 5.57, 9.13], [5.36, 3.91, 8.26], [2.11, 1.06, 13.86], [13.3, 9.36, 0.45], [3.28, 9.06, 10.5]], "Se": [[14.33, 11.52, 0.63], [3.37, 5.9, 0.28], [0.75, 0.56, 1.48], [12.49, 2.26, 14.33], [8.12, 9.02, 9.95], [8.21, 12.17, 0.55], [7.01, 4.13, 12.79], [8.95, 1.7, 0.6], [5.05, 9.53, 1.14], [10.29, 0.41, 8.36], [12.57, 13.28, 5.85], [12.92, 5.36, 11.83], [1.55, 12.21, 6.47], [3.19, 13.83, 9.66], [0.19, 8.03, 13.54], [9.7, 12.41, 11.47], [11.49, 13.68, 13.87], [10.25, 2.13, 11.31], [14.25, 0.87, 8.51], [5.0, 12.76, 5.67], [11.41, 11.94, 2.65], [4.37, 2.16, 7.03], [14.07, 5.08, 1.35], [11.24, 3.89, 8.36], [10.99, 3.68, 3.17], [1.52, 7.45, 10.38], [13.25, 5.88, 5.37], [7.02, 9.47, 6.49], [11.12, 9.68, 13.97], [1.77, 8.03, 2.71], [7.79, 7.92, 13.73], [4.86, 7.81, 11.74], [7.51, 3.06, 8.55], [3.39, 0.73, 3.91], [2.39, 10.62, 12.11], [5.96, 11.36, 12.2], [7.08, 12.73, 8.73], [6.81, 0.47, 12.31], [5.48, 6.08, 7.17], [5.42, 6.72, 3.63], [14.42, 2.24, 4.76], [12.9, 8.35, 2.53], [11.2, 9.51, 5.54], [10.23, 5.61, 0.16], [9.5, 6.11, 10.68], [10.58, 10.97, 8.28], [2.32, 11.53, 3.11], [2.14, 8.36, 6.4], [4.3, 10.07, 8.67], [2.51, 4.82, 5.16], [1.41, 3.31, 12.94]], "Te": [[14.39, 11.14, 9.27], [0.28, 14.25, 12.07], [7.39, 2.73, 4.86], [3.94, 13.06, 0.07], [12.73, 10.47, 11.43], [8.68, 8.72, 2.8], [0.27, 4.11, 8.66], [8.82, 12.76, 4.92], [4.08, 4.26, 10.49], [9.79, 1.59, 4.05], [5.65, 2.88, 2.7], [12.92, 7.76, 8.65], [6.77, 5.3, 2.0], [6.12, 12.74, 3.14], [9.16, 6.22, 6.48]]}}, "density": {"method": "The volume that VASP's r²SCAN+rVV10 gave after the learned potential's quench.", "known_error": "It was about 4% under the measured density in 32 chalcogenide glasses and films.", "g_per_cm3": 4.59}, "thermal_conductivity": {"method": "Calculated by the harmonic theory of Allen and Feldman, in r²SCAN+rVV10 without spin, by our plane-wave PAW DFT code. That relaxed the cell's atoms again at its volume, to 0.003 eV/Å, and found its force constants by perturbation theory, at 300 eV and Γ. They were interpolated to 4×4×4 wavevectors, with the long-ranged forces of the Born charges. A mode's diffusivity sums its couplings to the others by the heat flux, and we gave that sum's delta function a Gaussian's standard deviation of 0.38 meV, which is four spacings of the lower half of the modes. The modes have Bose–Einstein statistics, and the structure is frozen at every temperature. Anharmonicity, the long free paths of sound waves, any electrons' heat and a film's interfaces are left out.", "known_error": "It usually reads low, and it failed its check on changes. For about 35 chalcogenide glasses and films at room temperature, it gave a median of about 0.75 of the measured value, and 0.6 to 1.15 for eight in ten. Most bulk selenides read about 0.7, as did Ge₂Sb₂Te₅, the best-measured film, while one laboratory's films and two Te-rich glasses mostly read high. It followed the changes among bulk Ge–Ga–Se glasses, but among like tellurides it did worse than assuming none. Other temperatures are unchecked, and many such glasses soften or crystallise below 600 K.", "at_300_k_w_per_m_k": 0.141, "along_x_y_and_z_at_300_k_w_per_m_k": [0.145, 0.144, 0.135], "by_temperature_w_per_m_k": {"100 K": 0.126, "150 K": 0.135, "200 K": 0.138, "250 K": 0.14, "300 K": 0.141, "400 K": 0.143, "500 K": 0.143, "600 K": 0.143}}, "dielectric_response": {"method": "Perturbation theory in r²SCAN+rVV10 by our DFT code, on one shifted k-point, with the ions' part from the harmonic modes at Γ. One soft mode can dominate that part in a cell.", "known_error": "These weren't checked against measurements, and defect levels in a quenched cell's gap can inflate them. In 99 chalcogenide cells the electronic constant was a median 6% above that of a method in VASP, and the static one 9%.", "electronic_dielectric_constant": 8.77, "static_dielectric_constant": 17.6, "mean_born_charges_e": {"Ge": 2.37, "Se": -1.43, "Te": -0.53}}, "run_times": ["r²SCAN+rVV10 relaxation, perturbation theory with a field and Allen–Feldman sums in our DFT code (100 atoms): 1,180 s on 16 vCPUs (AMD EPYC)."]}